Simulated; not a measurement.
{"step": "AlH(CH3)2F* + IrF5* → Al(CH3)2F* + IrHF5*", "face": "IrAl(110)", "about": "Part of a network of reactions for the thermal atomic layer deposition of IrAl on itself. The slab was cut from the crystal at rev-vdW-DF2's lattice (a = 3.006 Å), and is 6.5 Å thick, with its lowest 50% of atoms held and Al and Ir outermost. In rev-vdW-DF2 it had the lowest surface energy, by only 1 to 3%, of 8 endings of 5 low-index faces that aren't polar, each in its smallest cell, at chemical potentials midway between those of the film's equilibria with its two neighbouring solids. In rev-vdW-DF2's tests of this slab with Cl, CO and an adatom, a finer k-mesh than the energies' moved an energy of adsorption by up to 0.04 eV (2.2%), a wider cell (where the site was the same) by 0.02 eV (1.0%), and more held layers by 0.08 eV (4.1%), where the percentages are of those energies' mean size.", "method": "Plane-wave PAW DFT in our DFT code. rev-vdW-DF2 made the structures and vibrations, from starts that learned potentials proposed, and r²SCAN+rVV10, optB88-vdW and RPBE are single points on those structures. optB88-vdW is close kin to rev-vdW-DF2, so their agreement shows little, and RPBE has no dispersion, so it binds large fragments too weakly. A star marks what is adsorbed. Each fragment is alone in its cell on a clean face, where a film that grows is crowded and rough. Energies are electronic, with no zero-point energy unless they say so. The slab is Al56Ir56, with its lowest 56 atoms held, in a cell of 1.79 nm² by 25 Å, with a dipole correction. Its k-mesh is 2×2 shifted for structures and 2×2 shifted for energies, which are extrapolated from a Gaussian smearing of 0.2 eV. Each energy had a search for lower electronic states. rev-vdW-DF2's also tested for a magnet, and the other methods have spin only where it found one. Wavenumbers are with the slab held still, so by the reduced mass the stretch of a bond to one of its atoms is too low, by up to about half where that atom is much the lighter. Reactants and products are each at their lowest found, and apart, from runs that aren't among those timed here. Atoms count as bonded within 1.22 times the sum of their covalent radii plus 0.1 Å, and hollows of different stacking aren't told apart.", "search": "The learned potential PET-MAD began 36 scans and 80 guesses with the bonds half made, and refined the lowest, which it also tried at 24 other places. Another learned potential climbed from 32 copies of the lowest tops. DFT tried 1 of the lowest paths, and a lower one may exist. Moves between sites and conformers are taken to be faster than the step. One calculator jumped between all these structures, which is the likely cause of any warning on its trajectory's energy.", "known_errors": ["Against 15 barriers of small molecules on Ru, Rh, Ir and NiAl, derived from measurements (three are those of functionals that match molecular beams, one of them RPBE), the mean absolute error was 0.41 eV (46% of the mean size) in rev-vdW-DF2, 0.50 (55%) in r²SCAN+rVV10, 0.35 (39%) in optB88-vdW and 0.16 (18%) in RPBE. On average rev-vdW-DF2 put the 7 from the gas 0.56 eV (77%) too low, the 5 splittings on the surface 0.29 eV (31%) too low and the 3 recombinations 0.28 eV (22%) too high. In rev-vdW-DF2, 29 differences between them of over 0.2 eV (0.87 on average) were 58% off, and 86% had the right sign. So rev-vdW-DF2 missed our pass mark (0.2 eV and 25%, with differences under 50% off and 85% right in sign). RPBE met it. Trends between faces are barely tested. No measured case had a halogen, a precursor or a large ligand, or was on Mo or a silicide.", "In all 26 whole reactions that were checked against tabulated enthalpies (of metal halides, carbonyls and RuO₄), all four methods put the way from the gaseous precursor to the film too far uphill, by a mean 1.6 to 1.9 eV a molecule (47% to 57% of the mean size). Their spread doesn't show this error, and how it's shared among the steps is unknown.", "A random 162 steps were searched again on PET-MAD alone, about three times as hard and from another seed. In rev-vdW-DF2 its top was over 0.1 eV lower (about 14% of a typical barrier) in 24, and that much higher in 11. Only 10 of the lower ones were converged saddles that lead to the products, and those were at most 0.5 eV lower.", "As a test of the program alone, VASP made r²SCAN+rVV10 single points on the same structures for 1099 steps of smaller fragments without spin. Its barriers differed from our DFT code's by a mean 0.004 eV (0.6% of their mean size), and by at most 0.03."], "outcome": "On the lowest proposed path DFT couldn't converge this step's saddle, so the barrier is only an estimate, which may be too high or too low. The top is no stationary point: DFT relaxed it with its reacting coordinates held where PET-MAD's path was highest, and with springs on any other bond within the adsorbate that was about to part. ", "reaction_energy_eV": {"rev-vdW-DF2": 0.91, "r²SCAN+rVV10": 0.97, "optB88-vdW": 0.85, "RPBE": 0.87, "range": "0.12 eV, 13% of their mean size (0.12 eV without RPBE)", "signs": "agree"}, "in_rev-vdW-DF2": {"apart": {"AlH(CH3)2F*": "Al to 2 Al and 2 Ir; C to 1 Ir; F to 1 Al; H to 1 Ir", "IrF5*": "Ir to 1 Ir; F to 1 Al (×4)", "Al(CH3)2F*": "Al to 2 Al and 2 Ir; C to 1 Ir; F to 1 Al", "IrHF5*": "Ir to 1 Ir; F to 1 Al (×4); H to 2 Al and 1 Ir"}, "at_the_top": {"bonds_to_the_slab_Å": {"Al1–Ir(s)": [2.48, 2.78], "Al1–Al(s)": [2.77, 3.1], "C2–Ir(s)": [2.22], "F10–Al(s)": [1.88], "H11–Ir(s)": [1.61], "H11–Al(s)": [1.89, 1.9], "Ir12–Ir(s)": [2.59], "F14–Al(s)": [1.86], "F15–Al(s)": [1.85], "F16–Al(s)": [1.85], "F17–Al(s)": [1.92]}, "own_bonds_Å": {"Al1–C2": 2.41, "Al1–C6": 1.95, "Al1–F10": 1.83, "Ir12–F13": 1.97, "Ir12–F14": 2.08, "Ir12–F15": 2.06, "Ir12–F16": 2.07, "Ir12–F17": 2.08}, "bader_charge_e": -2.29, "bader_charges_e": {"Al1": 2.21, "C2": -0.36, "C6": -0.72, "F10": -0.95, "Ir12": 1.41, "F13": -0.58, "F14": -0.76, "F15": -0.75, "F16": -0.76, "F17": -0.76}, "work_function_eV": {"clean": 5.18, "with_it": 5.83}, "d_band_centre_of_the_bonded_atoms_when_clean_eV": -1.7, "largest_move_of_a_slab_atom_Å": 0.55, "wavenumbers_cm-1": "114i 64 71 78 81 105 117 124 130 134 137 167 176 182 204 213 223 227 253 279 316 348 350 374 392 394 403 412 416 442 482 543 640 662 689 704 779 1104 1182 1220 1392 1401 1406 1449 2029 2902 2937 2955 2984 3009 3045", "structure_Å": "Al1 0.00 0.00 2.01; C2 -1.75 -1.65 2.19; H3 -0.96 -2.17 2.74; H4 -2.08 -0.76 2.76; H5 -2.63 -2.32 2.23; C6 0.73 -0.09 3.82; H7 1.50 -0.86 3.93; H8 1.17 0.88 4.05; H9 -0.07 -0.29 4.55; F10 -1.24 1.35 1.96; H11 2.86 -1.99 0.52; Ir12 3.52 -3.08 2.18; F13 3.49 -3.19 4.14; F14 3.76 -1.01 2.22; F15 3.32 -5.14 2.12; F16 5.53 -3.57 2.18; F17 1.49 -2.66 2.04; Al(s) -1.42 1.41 0.09; Al(s) 1.02 -2.31 0.21; Ir(s) -1.38 -1.36 0.01; Ir(s) 1.16 0.38 -0.15; Al(s) 3.66 -0.27 0.51; Ir(s) 3.58 -3.09 -0.41; Al(s) 3.50 -5.63 0.35; Al(s) 5.99 -3.88 0.41"}}, "notes": ["Whatever has over nine atoms other than H is in a wider cell than the rest. Each energy is taken against its own cell's clean slab.", "In rev-vdW-DF2, r²SCAN+rVV10, optB88-vdW the top lies below the reactants or the products, so the barrier is only the rise to the higher of those."], "notes_on_the_results": {"doubts": ["The minimum just after the top lies 0.22 eV below the products apart, so the way back from there is that much higher."]}, "run_times": ["a search for a fragment's poses with the learned potential PET-MAD (123 atoms): 704 s on 16 vCPUs (AMD EPYC).", "a search for a step's saddles with the learned potential PET-MAD (129 atoms): 5,131 s on 16 vCPUs (AMD EPYC).", "rev-vdW-DF2 search for a saddle and its ends in our DFT code, with the learned potential PET-MAD choosing the steps (129 atoms): 8,357 s on 16 vCPUs (Intel Xeon).", "rev-vdW-DF2 relaxation of a slab in our DFT code (112 atoms): 81 s on 16 vCPUs (AMD EPYC).", "rev-vdW-DF2 single point on a slab in our DFT code, with a search for lower electronic states, 3 runs (112 to 129 atoms): 57 to 670 s each on 16 vCPUs (AMD EPYC, Intel Xeon).", "r²SCAN+rVV10 single point on a slab in our DFT code, with a search for lower electronic states, 2 runs (112 to 129 atoms): 245 to 285 s each on 16 vCPUs (AMD EPYC, Intel Xeon).", "optB88-vdW single point on a slab in our DFT code, with a search for lower electronic states, 2 runs (112 to 129 atoms): 75 to 205 s each on 16 vCPUs (AMD EPYC, Intel Xeon).", "RPBE single point on a slab in our DFT code, with a search for lower electronic states, 2 runs (112 to 129 atoms): 50 to 52 s each on 16 vCPUs (AMD EPYC).", "searches for saddles and their ends with a learned potential, and not DFT (129 atoms): 40 s on one shared H100.", "rev-vdW-DF2 force constants of an adsorbate by finite differences in our DFT code, 3 runs (129 atoms): 856 to 2,645 s each on 16 vCPUs (AMD EPYC, Intel Xeon)."]}